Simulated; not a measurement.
{"formula": "CdZnSn2Sb4", "space_group": "I-4", "property": "Mössbauer parameters", "of": {"nucleus": "119Sn"}, "method": {"name": "r²SCAN+rVV10", "program": "dft", "known_error": "In our tests its isomer shifts missed 27 measured ones by 0.12 mm/s on average, and its splittings were typically a quarter off, and too large for tin(II)."}, "notes": ["The parameters are for atoms at rest. The splitting has the sign of eQVzz, for the excited nucleus's tabulated quadrupole moment Q of −132 mb (Stone, IAEA, INDC(NDS)-0833, 2021). A site's number counts its element's sites in the structure's order.", "The isomer shift is against CaSnO₃ or SnO₂, from the density at the nucleus by a straight line that is fitted to measured shifts. How well it ranks similar crystals hasn't been tested.", "Spin–orbit coupling is left out, which can move the gradients at and beside Sn and Sb. In our tests it moved some heavy elements' by next to nothing, and Bi's in Bi₂Se₃ by over half."], "caution": "The crystal's structure or ground state is in some doubt; see the notes after the results.", "values": {"sites": {"Sn1": {"isomer_shift_mm_per_s": 1.96, "quadrupole_splitting_mm_per_s": 0.04, "Vzz_1e21_V_per_m2": -0.44, "asymmetry": 0, "Vzz_axis": "along c"}, "Sn2": {"isomer_shift_mm_per_s": 1.98, "quadrupole_splitting_mm_per_s": -0.11, "Vzz_1e21_V_per_m2": 1.31, "asymmetry": 0, "Vzz_axis": "along c"}}, "mean_isomer_shift_mm_per_s": 1.97}, "structure": {"cell": {"a": 6.396, "c": 12.789}, "sites": [["Cd", "2a", 0, 0, 0], ["Zn", "2c", 0, 0.5, 0.25], ["Sn", "2b", 0, 0, 0.5], ["Sn", "2d", 0, 0.5, 0.75], ["Sb", "8g", 0.2356, 0.2611, 0.1294]], "relaxed_in": "r²SCAN+rVV10", "starting_structure": "a calculated one from the Open Quantum Materials Database"}, "ground_state": {"method": "r²SCAN+rVV10", "program": "dft", "energy_above_hull_meV_per_atom": 4, "magnetic_order": "none"}, "notes_on_the_results": {"notes": ["By Löwdin's projections, Sn1's valence shell holds 1.39 s and 2.43 p electrons, of which the p orbital along the axis of Vzz holds 0.82 electrons, and the two across it 0.81 each on average; Sn2's valence shell holds 1.40 s and 2.41 p electrons, of which the p orbital along the axis of Vzz holds 0.79 electrons, and the two across it 0.81 each on average. These counts move charge from anions to cations, so they compare only between sites with like neighbours, and to about 0.03 electron. So small an imbalance says little about the gradient. In a few test crystals an s electron was worth about +3.6 mm/s of shift, and a p electron −0.4.", "The remaining notes are on the crystal's structure and ground state.", "In r²SCAN+rVV10, a gap as narrow as this crystal's is often half the real one, or less."]}, "run_times": {"this_property": ["r²SCAN+rVV10 single point with electric field gradients, 2 runs (8 atoms): 29 s (800 k-points) and 42 s (1,600 k-points) on 16 vCPUs (AMD EPYC).", "r²SCAN+rVV10 single point (8 atoms, 432 k-points): 28 s on 16 vCPUs (AMD EPYC).", "Together these used 26 vCPU-minutes."]}}